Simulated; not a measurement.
{"formula": "Zr4NbZn5", "space_group": "P4/mmm", "property": "orbital make-up of the electronic states", "method": {"name": "r²SCAN, with Löwdin's projections of the states", "program": "our DFT code", "known_error": "In our tests on 61 crystals, our DFT code and VASP agreed within 0.05 eV on a centre and 1 point on a share nine times in ten, but another choice of orbitals often changes a share by 10 to 60% of itself, and typically moves a centre by 0.1 eV, or by 0.3 for an early metal's d and 0.7 for a metal's p."}, "notes": ["Our DFT code projects the states on free atoms' orbitals, made orthogonal by Löwdin's method, and our own script averages over energy, so counts and shares are approximate.", "A shell's centre is the mean energy of the middle 80% of its filled states, over all its element's atoms, and its marks are the means around their 10% and 90% points. Its count includes its share of the bonds, so a formally empty shell has one too.", "In our tests against measurement (in arXiv:1505.05245 and arXiv:2007.11150), r²SCAN put the d states of Zn and Cd 1.6 to 3.2 eV too high.", "Energies are from the Fermi level, and states are counted down to −17 eV. A shell may have gaps between its marks, so its centre is a mean and needn't be a level. Weight in a distant band can pull a mark far out, and the centre too.", "Densities of states are of both spins, and are converged to about 5%, except beside narrow peaks and in dips. Those at the Fermi level are averaged over about 0.1 eV, so beside a steep edge they take in its tail.", "The rest of the states lies in shells that aren't named, such as most elements' outer s, or in no orbital, as between the atoms. Most metals' empty p shells aren't projected on, so their neighbours' counts and shares take in part of that weight."], "caution": "The crystal's structure or ground state is in some doubt; see the notes after the results.", "structure": {"cell": {"a": 3.362, "c": 15.823}, "sites": [["Zr", "2g", 0, 0, 0.1904], ["Zr", "2g", 0, 0, 0.3964], ["Nb", "1a", 0, 0, 0], ["Zn", "1d", 0.5, 0.5, 0.5], ["Zn", "2h", 0.5, 0.5, 0.0893], ["Zn", "2h", 0.5, 0.5, 0.293]], "relaxed_in": "r²SCAN", "starting_structure": "a calculated one from the Alexandria database"}, "values": {"filled_shells": {"Zr 4d": {"electrons_per_atom": 3.5, "centre_eV": -1.77, "lower_mark_eV": -5.0, "upper_mark_eV": -0.4}, "Nb 4d": {"electrons_per_atom": 4.8, "centre_eV": -1.92, "lower_mark_eV": -5.2, "upper_mark_eV": -0.4}, "Zn 3d": {"electrons_per_atom": 9.9, "centre_eV": -7.33, "lower_mark_eV": -7.5, "upper_mark_eV": -7.1}}, "states_at_the_fermi_level_per_eV_per_atom": 0.28, "mean_states_per_eV_per_atom_in_ranges_from_the_fermi_level": {"−1.5 to 0 eV": 0.78, "−0.3 to 0 eV": 0.45, "0 to 0.3 eV": 0.41, "0 to 1.5 eV": 0.68}, "shares_at_the_fermi_level_percent": {"Zr 4d": 58, "Nb 4d": 22, "Zn 3d": 1, "the rest": 19}, "states_at_the_fermi_level_per_eV_per_atom_of_its_element": {"Zr 4d": 0.41, "Nb 4d": 0.61, "Zn 3d": 0.005}}, "ground_state": {"method": "r²SCAN", "program": "our DFT code", "energy_above_hull_meV_per_atom": 70, "magnetic_order": "antiferromagnetic"}, "notes_on_the_results": {"notes": ["Within 1.5 eV of the Fermi level the density of states, per eV and atom and averaged over about 0.1 eV, is highest (1.09) at −0.65 eV. It stays above half of that from −2.33 to −0.23 eV, which reaches beyond those 1.5 eV. Within 1.5 eV of the Fermi level it is lowest (0.28) at the Fermi level.", "The remaining notes are on the crystal's structure and ground state.", "Only some starts reach its moments, and DFT often gives such a metal moments that the real one lacks, so this one's may not be real."]}, "run_times": {"this_property": ["Our DFT code, r²SCAN single point with density of states (40 atoms, 8×8×8 k-mesh, 14×14×14 k-mesh for the density of states, spin-polarised): 15 min on 16 vCPUs (AMD EPYC)."]}}